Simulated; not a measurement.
{"formula": "LaPdSbO6", "space_group": "P312", "property": "point defect", "of": {"defect": "La vacancy"}, "method": {"name": "HSE06 supercell at one k-point, with the atoms held where r²SCAN left them after a search in PBEsol, and corrected for its size", "program": "VASP 6.6.1, with our DFT code for the band gap and the permittivities, and pydefect 0.10.1 for the correction"}, "notes": ["Charges from +1 to −3 were calculated, in a supercell of 72 atoms whose images lie 10.5 Å apart. There, at one mean-value k-point, away from Γ, VASP relaxed 29 defect structures with PBEsol, and then, with r²SCAN, the best at each charge that the defect held. A relaxation stops, often at its first step in the second functional, once it is predicted to gain under 4 meV more in the first or 8 meV in the second, and that gain is counted. One that runs out of steps may have up to 50 meV left. The size correction (after Kumagai and Oba) uses a static permittivity of 12.9 to 15.3 by axis.", "The remaining notes are on the crystal's structure and ground state.", "In our tests on compounds of Rh, Ir, Pd, Pt or Au with oxygen or a halogen, the gap in r²SCAN was typically 30 to 50% narrower than HSE06's, which may itself be too wide."], "caution": "Some of these results are doubtful; see the notes after them.", "values": {"stable_charges": null, "transition_levels": null}, "structure": {"cell": {"a": 5.232, "c": 5.237}, "sites": [["La", "1a", 0, 0, 0], ["Pd", "1d", "1/3", "2/3", 0.5], ["Sb", "1f", "2/3", "1/3", 0.5], ["O", "6l", 0.3673, 0.0014, 0.7107]], "relaxed_in": "r²SCAN", "starting_structure": "a calculated one, made by putting other elements into a structure from the Materials Project or the Crystallography Open Database and relaxing it with the learned potential PET-OMat"}, "ground_state": {"method": "r²SCAN", "program": "our DFT code", "energy_above_hull_meV_per_atom": 0, "magnetic_order": "none"}, "notes_on_the_results": {"notes": ["VASP then ran HSE06 on six of the defect's structures and on the perfect cell, with the atoms held. Those are the states that were stable in r²SCAN or might become so, and the hybrid hasn't tested any other charge. The valence-band top is the perfect cell's highest level, moved by r²SCAN's step from its k-point to the true top, and the gap of 3.6 eV is HSE06's by our DFT code. These values leave out spin–orbit coupling, which narrows the ground state's gap by 0.05 eV.", "Its levels in HSE06 aren't settled, since not every run finished soundly.", "Counting from the valence-band top, the study from r²SCAN's energies, in the same gap, has (+1/0) at 1.09 eV; (0/−1) at 1.25 eV; (−1/−2) at 1.42 eV; (−2/−3) at 1.60 eV.", "These further numbers aren't settled. By HSE06's own states, at +1, −1, −2 and −3, (+1/−2) lies 0.91 eV above the valence-band top, and (−2/−3) lies 1.37 eV above the valence-band top."], "on_the_method": {"known_error": "This sort of defect wasn't checked systematically, but donors' levels deeper than 0.1 eV were 0.3 eV from measured ones on average, and anion vacancies' 0.5 eV."}}, "run_times": {"this_property": ["Our DFT code, r²SCAN single point (9 atoms, 81 k-points): 6 s on 4 vCPUs (AMD EPYC).", "Our DFT code, HSE06 single point with band energies (9 atoms, 81 k-points, bands at 7 k-points): 1.8 min on 16 vCPUs (AMD EPYC).", "Our DFT code, r²SCAN single point with band energies (9 atoms, 6×6×6 k-mesh, bands at 4 k-points): 10 s on 4 vCPUs (AMD EPYC).", "Our DFT code, r²SCAN DFPT Γ-point phonons, permittivity and Born charges with their ground state (9 atoms, 5×5×5 k-mesh, further k-points of its own for the field's response): 99 s on 4 vCPUs (Intel Xeon Platinum 8259CL).", "pydefect, finite-size charge corrections, 38 runs: 2 to 3 s each on 4 vCPUs, summing to 86 s.", "Its runs, timed or not, include those on the perfect crystal, and the semilocal search for the defect's structures."]}}